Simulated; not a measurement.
{"formula": "CaLa2Si6", "space_group": "P6/mmm", "property": "Bader charges", "method": {"name": "r²SCAN, with Bader's analysis of the density", "program": "our DFT code", "known_error": "In our tests on over 100 crystals, our DFT code's and VASP's mean charges of an element differed by 0.01 e in the median, and by about 0.3 e at most, in perchlorates, where our DFT code's match a calculation with all the electrons."}, "notes": ["A Bader charge is not an oxidation state: in a salt it's usually smaller, and in an alloy it also counts how the atoms share the space.", "Our own script averages the atoms' charges, and gives any maximum of the density on a bond between two like atoms of a non-metal or metalloid to those atoms.", "Electrons between the atoms, as in an electride, count as an atom's unless the density has a maximum there."], "values": {"mean_charges_e": {"Ca": 1.38, "La": 1.39, "Si": -0.69}, "mean_basin_volumes_Å3": {"Ca": 14.2, "La": 22.5, "Si": 22.2}}, "structure": {"cell": {"a": 7.103, "c": 4.395}, "sites": [["Ca", "1a", 0, 0, 0], ["La", "2c", "1/3", "2/3", 0], ["Si", "6k", 0.333, 0, 0.5]], "relaxed_in": "r²SCAN", "starting_structure": "a calculated one from the Alexandria database"}, "ground_state": {"method": "r²SCAN", "program": "our DFT code", "energy_above_hull_meV_per_atom": 51, "magnetic_order": "none"}, "run_times": {"this_property": ["Our DFT code, r²SCAN single point with Bader charges (9 atoms, 539 k-points): 16 s on 4 vCPUs (AMD EPYC)."]}}